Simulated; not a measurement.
{"formula": "Hf4FeNiP2", "space_group": "Pm", "property": "magnetic moments under pressure", "method": {"name": "r²SCAN, from cells of slightly less and more volume with the shape and atoms relaxed, at 0 K", "program": "dft", "known_error": "In our tests of r²SCAN on three strongly magnetic metals, the net moment's fall with pressure was within 12% of the measured one in two of them, but three times too small in YFe₂, and in 29 crystals whose d ln m/d ln V was 1 or more, another meta-GGA found no magnetic order in half, and typically differed by a factor of two in the rest."}, "notes": ["The values leave out spin–orbit coupling.", "The remaining notes are on the crystal's structure and ground state.", "r²SCAN puts the magnetic metals Cr, Fe and Co too low in energy beside many of their compounds, so one that has been made can seem unstable, most of all where that element is among its competing phases.", "r²SCAN can give a metal moments that are too large, or that the real one lacks, and can choose the wrong order."], "caution": "The crystal's structure or ground state is in some doubt; see the notes after the results.", "structure": {"cell": {"a": 5.197, "b": 3.551, "c": 7.471, "beta": 109.24}, "sites": [["Hf", "1a", 0, 0, 0], ["Hf", "1a", 0.4881, 0, 0.4925], ["Hf", "1b", 0.0637, 0.5, 0.6437], ["Hf", "1b", 0.5575, 0.5, 0.1399], ["Fe", "1a", 0.4082, 0, 0.8586], ["Ni", "1b", 0.1352, 0.5, 0.2817], ["P", "1a", 0.9172, 0, 0.3575], ["P", "1b", 0.6414, 0.5, 0.7795]], "relaxed_in": "r²SCAN", "starting_structure": "a calculated one from the Open Quantum Materials Database"}, "values": {"log_moment_slope_with_log_volume": 2.06, "hydrostatic_bulk_modulus_GPa": 164}, "ground_state": {"method": "r²SCAN", "program": "dft", "energy_above_hull_meV_per_atom": 57, "magnetic_order": "antiferromagnetic", "kind_of_order_is_decided_in_this_method": false}, "notes_on_the_results": {"notes": ["With 2% less and more volume (steps of 0.02 in ln V), and the shape and atoms relaxed, in the same magnetic order, the pressure changes by +3.42 and −3.15 GPa, which is a bulk modulus of 164 GPa. Each 1% of volume changes a by 0.32%, b by 0.29% and c by 0.37%, and the angles too.", "The integral of the spin density's size, which is 0.35 μB per atom, changes by −4.21% when squeezed and by +4.04% when stretched, so d ln m/d ln V is 2.06.", "The remaining notes are on the crystal's structure and ground state.", "The magnetic order is undecided, since the lowest states are too close to rank with confidence."]}, "run_times": {"this_property": ["r²SCAN relaxation in a fixed cell, 7 runs (16 atoms, 336 k-points, spin-polarised): from 2.8 min (2 steps) to 6.3 min (3 steps) on 16 vCPUs, summing to 30 min."]}}